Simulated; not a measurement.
{"formula": "Li2TlCrBr6", "space_group": "R3", "property": "refractive index and optical absorption", "method": {"name": "r²SCAN+U+rVV10 by independent particles, moved to HSE06's gap, without excitons, local fields, phonons or spin–orbit coupling", "program": "dft", "known_error": "We have no test on magnets, and in our tests on 54 other crystals with direct gaps over 1.2 eV, it missed the refractive index measured below the gap by 3% on average."}, "notes": ["In a magnet one shift for all transitions is crude, and those within an ion's own shell, which colour many such crystals, are missing. If p, d or f levels of Tl form a band edge, spin–orbit coupling mixes them, which can brighten a weak or forbidden transition, though not one that parity forbids.", "The onsets share the error of HSE06's gap. In our tests on 44 magnetic insulators of 3d metals, HSE06 missed the measured gap, mostly an edge of absorption, by 0.7 eV on average, and was usually too wide.", "Coordinates of k are in the reciprocal axes of the conventional cell.", "The remaining notes are on the crystal's structure and ground state.", "In our tests on five chlorides and bromides, the gap in r²SCAN with a U was up to 1.5 eV too narrow.", "r²SCAN+U+rVV10 can choose the wrong magnetic order, or give one to a crystal that really has none."], "caution": "The crystal's structure or ground state is in some doubt; see the notes after the results.", "values": {"refractive_index_at_long_wavelengths": 2.08, "electronic_permittivity": 4.33, "refractive_index_at_589_nm": 2.26, "birefringence_at_long_wavelengths": 0.009, "birefringence_at_589_nm": 0.005, "abbe_number": null, "onset_of_direct_absorption_at_1_per_μm_eV": 2.42, "onset_above_band_gap_eV": 0.15, "onset_of_direct_absorption_at_10_per_μm_eV": 2.45, "direct_absorption_at_589_nm_per_μm": 0, "efficiency_of_an_ideal_solar_cell_0.5_μm_thick_by_direct_absorption_percent": 11.1}, "structure": {"cell": {"a": 6.901, "c": 19.283}, "sites": [["Li", "3a", 0, 0, 0], ["Li", "3a", 0, 0, 0.4771], ["Tl", "3a", 0, 0, 0.1888], ["Cr", "3a", 0, 0, 0.6668], ["Br", "9b", 0.0163, 0.5965, 0.254], ["Br", "9b", 0.0318, 0.349, 0.4057]], "relaxed_in": "r²SCAN+U+rVV10 (U = 1 eV on Cr)", "starting_structure": "a calculated one from the Alexandria database"}, "ground_state": {"method": "r²SCAN+U+rVV10", "program": "dft", "energy_above_hull_meV_per_atom": 69, "magnetic_order": "ferromagnetic", "kind_of_order_is_decided_in_this_method": false}, "notes_on_the_results": {"notes": ["Every transition is moved up by 0.74 eV, which makes the least direct gap 2.42 eV, as in HSE06. The band gap in HSE06 is 2.27 eV, and without phonons nothing is absorbed between the two.", "The transition across r²SCAN+U+rVV10's least direct gap, at a point near k = (0.33, 0.03, 0.52), is weak: its Kane energy 2|p|²/m is 0.20 eV, as a mean over polarisations (0.26 across c and 0.08 along c). The first transition at that point whose mean Kane energy is 1 eV or more lies 2.61 eV higher. But absorption is strong just above that gap, so the transition across the least direct gap doesn't describe the edge.", "Up to 9 eV, the mean ε₂, smoothed by 0.1 eV, has 5 peaks, of which the lowest in energy and the most prominent are 1.9 at 2.5 eV, 2.5 at 4.2 eV, 4.1 at 5.2 eV and 4.4 at 6.4 eV.", "The mean index doesn't rise from 656 nm to 486, where it is 2.20 and 2.15, so it has no Abbe number.", "Sunlight (AM1.5G) offers 9.4 mA/cm² above the band gap of 2.27 eV, of which a film 500 nm thick on a mirror, with no reflection at its front, absorbs 6.1 by direct transitions. With only the radiative loss of a perfect absorber with that gap, a film's efficiency would be 11.1%.", "The remaining notes are on the crystal's structure and ground state.", "Started from a learned potential's guess instead, DFT relaxes the crystal into another form, with space group R-3 and 28.52 Å³ per atom, which is 35 meV per atom lower, and which the energy above the hull doesn't count.", "The magnetic order is undecided, since the lowest states are too close to rank with confidence.", "The gap depends on the order: in r²SCAN+U+rVV10 and on the same k-points, another state, with opposed spins and no net moment, has a gap that is 0.07 eV wider."]}, "run_times": {"this_property": ["HSE06 single point with band energies (10 atoms, 3×3×3 k-mesh, bands at 5 k-points, spin-polarised): 36 s on 16 vCPUs (Intel Xeon).", "r²SCAN+U+rVV10 single point with independent-particle optics (10 atoms, 200 k-points, 93 bands, k·p interpolation between the k-points, spin-polarised): 18 s on 16 vCPUs (AMD EPYC).", "r²SCAN+U+rVV10 single point with independent-particle optics (10 atoms, 200 k-points, 1 k-point for the optics, 24 empty bands, spin-polarised): 25 s on 16 vCPUs (AMD EPYC).", "Together these used 21 vCPU-minutes."]}}